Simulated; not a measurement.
{"formula": "Mg2TiSnO6", "space_group": "R3", "property": "large polarons", "method": {"name": "r²SCAN, by Fröhlich's model and Feynman's solution of it, from the band masses, the Born charges and the vibrations at Γ", "program": "dft", "known_error": "In our tests on six simple semiconductors and halides, the electrons' coupling lay within 20% of the value that follows from measurements in five (listed by Devreese, arXiv:cond-mat/0004497) and was half of it in CuCl (whose measured phonon we took from memory), and holes, edges of d or f bands and compounds of Pb, Bi or Po weren't tested."}, "notes": ["Spin–orbit coupling is left out. Where an edge is made of the levels of Sn, other than s levels, it can change that carrier's mass severalfold, and the other values change with the mass.", "Masses are in electron masses, at the polar phonons' energy from each band edge, and α is the Fröhlich coupling. The model leaves out short-range forces, which can trap a carrier whatever its α.", "Here k is in the reciprocal vectors of the cell that is given.", "The remaining notes are on the crystal's structure and ground state.", "In a wide-gap oxide of Ti, V, Nb, Ta, Mo or W, the gap in r²SCAN is typically 0 to 15% below the measured edge of absorption, by our tests."], "caution": "Some of these results are doubtful; see the notes after them.", "structure": {"cell": {"a": 5.155, "c": 13.848}, "sites": [["Mg", "3a", 0, 0, 0], ["Mg", "3a", 0, 0, 0.4967], ["Ti", "3a", 0, 0, 0.209], ["Sn", "3a", 0, 0, 0.7086], ["O", "9b", 0.0378, 0.3447, 0.2716], ["O", "9b", 0.042, 0.6754, 0.7741]], "relaxed_in": "r²SCAN", "starting_structure": "a calculated one from the Alexandria database"}, "values": {"electron_frohlich_coupling": 3.04, "electron_polaron_binding_meV": 266, "electron_polaron_mass_m_e": 4.2, "hole_frohlich_coupling": null, "hole_polaron_binding_meV": null, "hole_polaron_mass_m_e": null, "mean_longitudinal_polar_phonon_meV": 84}, "ground_state": {"method": "r²SCAN", "program": "dft", "energy_above_hull_meV_per_atom": 30, "magnetic_order": "none"}, "notes_on_the_results": {"notes": ["ε∞ is 4.29 and ε₀ is 17.0, and 1/ε∞ − 1/ε₀, as a mean over directions, is 0.174. The longitudinal polar modes that screen most lie between 56 and 96 meV.", "Electrons, at the zone-boundary point k = (0, 0.5, 1): the conductivity mass is 2.1, and α uses ⟨√m⟩² = 1.8. Summed over the polar modes, α is 3.04, and with a mean phonon of 84 meV the length √(ħ/2mω) is 5.0 Å. The polaron is bound by 266 meV, and its mass is 4.2. So heavy a carrier, with so short a length, may really be a small polaron, which this model doesn't describe.", "Holes, at a point near k = (0, 0, 1.14): the conductivity mass is 4.2, and α uses ⟨√m⟩² = 4.8, over 2 bands. Summed over the polar modes, α is 4.96, and with a mean phonon of 83 meV the length √(ħ/2mω) is 3.1 Å. The polaron is bound by 445 meV, and its mass is 64. With the band's anisotropy, the coupling adds to the polaron's mass, to first order, as α = 7.32 would in a round band. The bands' mixing, which is left out, would make the polaron heavier. By direction and band, the masses run from about 0.85 to 45 or more, so one mass stands for them only roughly. The polaron's mass is unsure, since at so strong a coupling it rises steeply with any error in α, and the carrier may trap itself. The conductivity mass and the polaron's mass are unsure, since they depend on how the band is interpolated and averaged between the calculated directions. None of these numbers for the holes counts as a value, since in some directions their band turns back short of the energy at which its mass is fitted, so that the fitted masses jump from one direction to the next, and since in r²SCAN another valley at a point near k = (0.11, 0.14, 0.12), or a flat stretch of the band, lies within 0.05 eV of their edge, and the model leaves that out.", "Each band within 0.12 eV of an edge is calculated out to 0.4 Å⁻¹ from it, and interpolated smoothly between the calculated directions. The conductivity mass is from the carriers' mean squared speed in those bands, by Boltzmann's weights. Their kT is set to two fifths of the phonons' energy, so that a parabolic band's current would be carried at that energy.", "For the coupling and the range of masses, a band is taken as a parabola in each direction, which understates α and the polaron's mass where it flattens further out. Where it doesn't reach the phonons' energy, the parabola is fitted where it comes nearest to that, and is rough. In the coupling, a split-off band counts by its Boltzmann factor at 300 K, or is left out if it's over 0.04 eV away and flat in some direction. A polaron's mass is the conductivity mass times the factor that Feynman's whole solution gives for the ellipsoid that best fits its band."]}, "run_times": {"this_property": ["r²SCAN DFPT Γ-point phonons, permittivity and Born charges with their ground state (10 atoms, 98 k-points, further k-points of its own for the field's response): 14 s on 16 vCPUs (AMD EPYC).", "r²SCAN single point with band energies, 5 runs (10 atoms, 98 k-points): from 7 s (bands at 30 k-points) to 23 s (bands at 134 k-points) on 4 vCPUs, summing to 66 s.", "Together these used 8.1 vCPU-minutes."]}}